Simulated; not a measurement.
{"formula": "CuInTe2", "space_group": "P-4m2", "property": "electronic permittivity and Born charges", "method": {"name": "HSE06 perturbation theory, with the ions held, on the structure from r²SCAN+rVV10", "program": "dft", "known_error": "In our tests of HSE06 on 19 crystals without moments, the electronic permittivity was typically 2% from the measured one, and at worst 35% too low."}, "notes": ["The indices and the reflectance, at normal incidence, hold well below the gap and above the vibrations, and the polarisability is by Clausius and Mossotti's relation. A single permittivity is a mean over directions, and the single index and the reflectance follow from the mean electronic permittivity. The principal indices are listed lowest first, and the birefringence is their spread.", "Tensors have x along a and y in the plane of a and b, and a Born tensor is that of the atom at its site's listed position, with a row for each direction of the field.", "The structure's stability wasn't tested in HSE06.", "The remaining notes are on the crystal's structure and ground state.", "The ground state's two gaps alone don't show whether spin–orbit coupling has inverted the bands.", "r²SCAN+rVV10 puts Cu's and Ag's filled d levels too high, so such a compound's gap is typically 0.6 to 1.1 eV too narrow, and can close.", "With spin–orbit coupling a gap in r²SCAN+rVV10 is usually too narrow, unless the bands are inverted, so it needn't be nearer the real one than the gap without."], "caution": "Some of these results are doubtful; see the notes after them.", "values": {"electronic_permittivity": 9.6, "refractive_index": 3.1, "principal_refractive_indices": [3.072, 3.072, 3.15], "birefringence": 0.078, "reflectance_below_the_gap": 0.262, "electronic_polarisability_Å3_per_formula_unit": 21.1, "electronic_permittivity_tensor": [[9.44, 0, 0], [0, 9.44, 0], [0, 0, 9.92]], "born_charges_e": [{"site": "Cu", "mean": 0.83, "tensor": [[0.88, 0, 0], [0, 0.88, 0], [0, 0, 0.72]]}, {"site": "In", "mean": 2.81, "tensor": [[2.86, 0, 0], [0, 2.86, 0], [0, 0, 2.72]]}, {"site": "Te", "mean": -1.82, "tensor": [[-2.54, 0, 0], [0, -1.2, 0], [0, 0, -1.72]]}]}, "measured": ["Measured on CuInTe2 (I-42d): electronic permittivity 9.3.", "Measured on CuInTe2 (chalcopyrite, I-42d): electronic permittivity 9.2.", "Measured on CuInTe2 (chalcopyrite, I-42d): refractive index 3.4.", "Measured on CuInTe2 (I-42d): refractive index 3.05 (300 K, long-wavelength limit)."], "structure": {"cell": {"a": 4.39, "c": 6.194}, "sites": [["Cu", "1a", 0, 0, 0], ["In", "1c", 0.5, 0.5, 0.5], ["Te", "2g", 0, 0.5, 0.217]], "relaxed_in": "r²SCAN+rVV10", "starting_structure": "a calculated one from the Materials Project"}, "ground_state": {"method": "r²SCAN+rVV10", "program": "dft", "energy_above_hull_meV_per_atom": 0, "magnetic_order": "none"}, "notes_on_the_results": {"notes": ["The field's first k-mesh was too coarse, so HSE06's response is from a finer one.", "Where the gap without exact exchange is narrow or closed, as it is here, HSE06's electronic permittivity can be far off.", "Spin–orbit coupling may invert the bands, and these values, which leave it out, could then be far off."]}, "run_times": {"this_property": ["HSE06 single point (4 atoms, 64 k-points): 11 s on 16 vCPUs (AMD EPYC).", "HSE06 DFPT permittivity and Born charges with their ground state (4 atoms, 64 k-points): 3.3 min on 16 vCPUs (AMD EPYC).", "HSE06 DFPT permittivity and Born charges with their ground state (4 atoms, 256 k-points, 1,152-point non-uniform k-mesh for the field's response in a reduced basis, 3×3×3 k-mesh for the exact exchange in that response): 9.0 min on 32 vCPUs (AMD EPYC).", "Together these used 5.7 vCPU-hours."]}}